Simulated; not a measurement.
{"fragment": "CCHCHCHCC", "formula": "C6H3", "face": "Ru(10-15)", "about": "Part of a network of reactions for the thermal atomic layer deposition of Ru on itself. The slab was cut from the crystal at rev-vdW-DF2's lattice (a = 2.711, c = 4.276 Å), and is 7.2 Å thick, with its lowest 50% of atoms held. It has narrow (0001) terraces, between steps of both close-packed sorts. In rev-vdW-DF2's tests of this slab with Cl, CO and an adatom, a finer k-mesh than the energies' moved an energy of adsorption by up to 0.01 eV (0.6%), a wider cell (where the site was the same) by 0.01 eV (0.6%), and more held layers by 0.13 eV (7.0%), where the percentages are of those energies' mean size.", "method": "Plane-wave PAW DFT. rev-vdW-DF2 made the structures and vibrations, from starts that learned potentials proposed, and r²SCAN+rVV10, optB88-vdW and RPBE are single points on those structures. optB88-vdW is close kin to rev-vdW-DF2, so their agreement shows little, and RPBE has no dispersion, so it binds large fragments too weakly. A star marks what is adsorbed. Each fragment is alone in its cell on a clean face, where a film that grows is crowded and rough. Energies are electronic, with no zero-point energy unless they say so. The slab is Ru80, with its lowest 40 atoms held, in a cell of 1.35 nm² by 25 Å, with a dipole correction. Its k-mesh is 2×2 shifted for structures and 3×3 for energies, which are extrapolated from a Gaussian smearing of 0.2 eV. Each energy had a search for lower electronic states. rev-vdW-DF2's also tested for a magnet, and the other methods have spin only where it found one. Free molecules and solids were relaxed in rev-vdW-DF2 too, in cells and meshes of their own, and each method has one cutoff for them and the slab. Atoms count as bonded within 1.22 times the sum of their covalent radii plus 0.1 Å, and hollows of different stacking aren't told apart. Wavenumbers are with the slab held still, so by the reduced mass the stretch of a bond to one of its atoms is too low, by up to about half where that atom is much the lighter.", "search": "The learned potential PET-MAD relaxed 112 starts, which were made by docking it at random sites. It then tried 96 changes to the lowest. Another learned potential relaxed 144 more starts. DFT relaxed 6 of the proposed structures. Its state came from none of those searches' starts, but from a second search or a saddle's descent.", "known_errors": ["Against 9 binding energies of H, O and small molecules on Ru, Rh and Ir, derived from measurements, the mean absolute error was 0.33 eV (29% of the mean size) in rev-vdW-DF2, 0.49 (43%) in r²SCAN+rVV10, 0.33 (29%) in optB88-vdW and 0.29 (25%) in RPBE. In rev-vdW-DF2, all of them were too strong. RPBE's error is mostly that of NH₃ and two alkanes, which it binds too weakly or not at all. In rev-vdW-DF2, 7 differences between them of over 0.2 eV (0.61 on average) were 25% off, and 100% had the right sign. So rev-vdW-DF2 missed our pass mark (0.2 eV and 25%, with differences under 50% off and 85% right in sign). Trends between faces are barely tested. No measured case had a halogen, a precursor or a large ligand, or was on Mo or a compound.", "A random 75 early fragments were searched again, about three times as hard and from another seed. In rev-vdW-DF2 that found a state over 0.1 eV lower (3% of a mean formation energy) in 6 of them, by at most 0.8 eV. The larger ones among them had had about 50 to 65 starts on PET-MAD, where later ones have 112."], "first_starts_that_became_something_else_on_PET-MAD": {"cyclo[CCCCHCHCH]*": 2, "cyclo[CCH(CHCC)CH]*": 1, "CCHCCHCC* + H*": 1, "cyclo[C(C)CCHCHCH]*": 1, "others": 2}, "formation_energy_eV": {"reaction": "6 CH4(g) → CCHCHCHCC* + 10.5 H2(g)", "rev-vdW-DF2": 4.84, "r²SCAN+rVV10": 5.51, "optB88-vdW": 5.07, "RPBE": 7.06, "range": "2.22 eV, 40% of their mean size (0.67 eV without RPBE)", "signs": "agree"}, "in_rev-vdW-DF2": {"bonded": "C to 3 Ru (×2); C to 2 Ru; C to 1 Ru (×3)", "bonds_to_the_slab_Å": {"C1–Ru(s)": [2.03, 2.04, 2.1], "C2–Ru(s)": [2.12, 2.24], "C3–Ru(s)": [2.16], "C5–Ru(s)": [2.44], "C7–Ru(s)": [2.35], "C9–Ru(s)": [2.02, 2.02, 2.07]}, "own_bonds_Å": {"C1–C2": 1.41, "C2–C3": 1.45, "C3–H4": 1.09, "C3–C5": 1.44, "C5–H6": 1.09, "C5–C7": 1.44, "C7–H8": 1.1, "C7–C9": 1.44}, "bader_charge_e": -1.32, "bader_charges_e": {"C1": -0.46, "C2": -0.26, "C3": -0.09, "H4": 0.05, "C5": -0.09, "H6": 0.04, "C7": -0.1, "H8": 0.06, "C9": -0.48}, "work_function_eV": {"clean": 4.87, "with_it": 4.55}, "d_band_centre_of_the_bonded_atoms_when_clean_eV": -1.45, "largest_move_of_a_slab_atom_Å": 0.18, "wavenumbers_cm-1": "169 202 278 300 357 379 388 430 447 486 533 614 723 771 792 849 897 966 1115 1183 1300 1342 1365 1393 2990 3039 3054", "poses_and_their_eV_above_it_on_the_structures_mesh": [["C to 3 Ru (×2); C to 2 Ru; C to 1 Ru (×3)", 0.0], ["C to 3 Ru (×2); C to 2 Ru; C to 1 Ru (×3)", 0.35], ["C to 3 Ru (×2); C to 2 Ru; C to 1 Ru (×3)", 0.41], ["C to 3 Ru (×2); C to 1 Ru (×3); C to 4 Ru", 0.48], ["C to 4 Ru; C to 1 Ru; C to 3 Ru", 0.58], ["C to 3 Ru; C to 2 Ru; C to 1 Ru; C to 4 Ru", 0.64]], "structure_Å": "C1 0.00 0.00 0.01; C2 1.15 0.19 0.80; C3 1.61 1.13 1.79; H4 2.29 0.76 2.56; C5 1.33 2.54 1.87; H6 1.82 3.04 2.71; C7 0.39 3.35 1.15; H8 -0.02 4.22 1.69; C9 -0.36 2.92 -0.01; Ru(s) 0.19 1.52 -1.43; Ru(s) 0.46 -1.27 -1.52; Ru(s) -1.93 -0.13 -0.61; Ru(s) 2.56 1.70 -0.06; Ru(s) 2.68 -0.97 -0.09; Ru(s) 2.10 4.38 -0.08; Ru(s) -0.13 4.24 -1.53; Ru(s) -2.26 2.62 -0.63"}, "run_times": ["a search for a fragment's poses with the learned potential PET-MAD (89 atoms): 818 s on 16 vCPUs (AMD EPYC).", "relaxations with a learned potential, and not DFT (89 atoms): 30 s on one shared H100.", "rev-vdW-DF2 relaxation of a slab, 7 runs (80 to 89 atoms): 45 to 659 s each on 16 vCPUs (AMD EPYC, Intel Xeon).", "rev-vdW-DF2 single point on a slab, with a search for lower electronic states, 3 runs (80 to 89 atoms): 31 to 409 s each on 16 vCPUs (AMD EPYC).", "r²SCAN+rVV10 single point on a slab, with a search for lower electronic states, 2 runs (80 to 89 atoms): 170 to 457 s each on 16 vCPUs (AMD EPYC, Intel Xeon).", "optB88-vdW single point on a slab, with a search for lower electronic states, 2 runs (80 to 89 atoms): 45 to 81 s each on 16 vCPUs (AMD EPYC).", "RPBE single point on a slab, with a search for lower electronic states, 2 runs (80 to 89 atoms): 39 to 130 s each on 16 vCPUs (AMD EPYC, Intel Xeon).", "rev-vdW-DF2 force constants of an adsorbate by finite differences in the DFT code, 2 runs (89 atoms): 742 to 1,044 s each on 16 vCPUs (AMD EPYC, Intel Xeon)."]}